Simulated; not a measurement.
{"formula": "Cs2SrTiCl6", "space_group": "Fm-3m", "property": "magnetic ground state among collinear orders", "method": {"name": "r²SCAN+U+rVV10 (U = 1.4 eV on Ti)", "program": "dft", "known_error": "On oxides and halides with a U in our tests, it told rightly whether a magnet has a net moment or is an antiferromagnet in 158 of 184, missed measured ordered moments by 0.3 μB on average, and gave an order to 10 of 11 that really have none. Its competing phases and elements may have used any of our builds. Put on one zero, their energies agreed within 0.13 meV per atom in nine of ten, but about one magnetic run in fifty ended in another state."}, "notes": ["The moments are spins alone, and a site's is that within a sphere whose radius is about 0.4 of its atom's shortest bond.", "In our tests on five chlorides and bromides, the gap in r²SCAN with a U was up to 1.5 eV too narrow."], "caution": "Some of these results are doubtful; see the notes after them.", "structure": {"cell": {"a": 10.708}, "sites": [["Cs", "8c", 0.25, 0.25, 0.25], ["Sr", "4a", 0, 0, 0], ["Ti", "4b", 0.5, 0.5, 0.5], ["Cl", "24e", 0.2625, 0, 0]], "relaxed_in": "r²SCAN+U+rVV10 (U = 1.4 eV on Ti)", "starting_structure": "a calculated one from the Alexandria database"}, "values": {"magnetic_order": "antiferromagnetic", "kind_of_order_is_decided_in_this_method": true, "net_moment_μB_per_formula_unit": 0.0, "site_moments_μB": {"Ti": [1.56, -1.56]}, "list_of_orders": [{"order": "the ground state's order (spins opposed in 2/3 of the Ti–Ti pairs at 7.57 Å)", "energy_meV_per_magnetic_atom": -1.0}, {"order": "spins opposed in half of the Ti–Ti pairs at 7.57 Å", "energy_meV_per_magnetic_atom": -0.9}, {"order": "parallel spins", "energy_meV_per_magnetic_atom": 0}, {"order": "no moments", "energy_meV_per_magnetic_atom": 1770}]}, "ground_state": {"method": "r²SCAN+U+rVV10", "program": "dft", "energy_above_hull_meV_per_atom": 11}, "notes_on_the_results": {"notes": ["By their coarse meshes of k-points, the list's energies can be several meV off.", "Spins are opposed in 2/3 of the Ti–Ti pairs at 7.57 Å and in none at 10.71 Å. The spins form alternating (001) layers, 5.4 Å apart. In the usual cubic axes of the undistorted crystal, they are (100) layers. With its spins parallel, the net moment is 2.00 μB per formula unit, which counts the spin outside the spheres too. The spins lie 7.6 Å or more apart and hardly couple, so they would be paramagnetic at all but the lowest temperatures.", "This is the lowest state found from four collinear starts. The list's distances and energies, per Ti, are from rougher runs with fewer k-points, on the structure relaxed from parallel spins. With the full k-points, and relaxed only where that promised a gain, this state lies 1.0 meV per Ti below parallel spins. Relaxing this order promised next to no gain, so its structure is the one to which the parallel start relaxed.", "The electrons with a U may settle in several states, and this is the lowest that a search found in this cell. The orbitals with a U have less symmetry than the starting structure, and the atoms were free to follow. A run that starts from free atoms' orbitals, with high parallel spins, ends instead in a metal. That lies 65 meV per atom above the lowest state that a search of the orbitals finds, with both on a starting guess that a learned potential had relaxed and DFT hadn't."]}}